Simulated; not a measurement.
{"formula": "Ba3Ga2Sn7", "space_group": "P2/m", "property": "plasma frequency and Fermi velocity", "method": {"name": "r²SCAN", "program": "The DFT code and BoltzTraP2 26.3.1", "known_error": "In our tests on 28 metals, its plasma frequencies missed the measured ones by 13% in the median and were mostly too high, most of all in the magnets Fe and FeSn, at 1.7 and 2.6 times the measured."}, "notes": ["BoltzTraP2 interpolated the bands from 3322 irreducible k-points. The sums over the Fermi surface are at 300 K, without spin–orbit coupling. The plasma frequency is Drude's, unscreened. All electrons are taken to have one mean free path λ, which isn't calculated. Correlations that make electrons heavier are left out.", "The remaining notes are on the crystal's structure and ground state.", "r²SCAN puts grey tin, the reference for Sn, about 0.1 eV per atom too far below white tin, the metal (against the real difference in Mehl et al., arXiv:2010.07168). So a metal's formation energy can be about 0.1 eV too high for each Sn atom, as our fit to measured intermetallics also finds, with a wide scatter. That changes its energy above the hull only where elemental Sn is a competing phase."], "structure": {"cell": {"a": 4.975, "b": 5.025, "c": 14.884, "beta": 99.49}, "sites": [["Ba", "1a", 0, 0, 0], ["Ba", "2n", 0.318, 0.5, 0.636], ["Ga", "2m", 0.1319, 0, 0.2656], ["Sn", "1e", 0.5, 0.5, 0], ["Sn", "2m", 0.2252, 0, 0.45], ["Sn", "2m", 0.4147, 0, 0.8284], ["Sn", "2n", 0.0855, 0.5, 0.1699]], "relaxed_in": "r²SCAN", "starting_structure": "a calculated one from the Alexandria database"}, "values": {"plasma_frequency_eV": 3.94, "rms_fermi_velocity_1e5_m_per_s": 6.64, "resistivity_times_mean_free_path_1e-16_ohm_m2": 24.0, "lowest_plasma_frequency_eV": 1.86, "highest_plasma_frequency_eV": 4.69, "resistivity_times_mean_free_path_along_best_axis_1e-16_ohm_m2": 17.4, "resistivity_times_mean_free_path_along_worst_axis_1e-16_ohm_m2": 79.3}, "ground_state": {"method": "r²SCAN", "program": "dft", "energy_above_hull_meV_per_atom": 119, "magnetic_order": "none"}, "notes_on_the_results": {"notes": ["The plasma frequency is 4.69 eV along b, 4.59 along a and 1.86 normal to the ab plane, with a root mean square of 3.94. On their own k-mesh, these sums have 0.41 states per eV and atom at the Fermi level.", "The resistivity times λ is 17.4 × 10⁻¹⁶ Ω m² along b, 18.2 along a and 79.3 normal to the ab plane, with a harmonic mean of 24.0.", "The remaining notes are on the crystal's structure and ground state.", "The crystal's structure is within 0.1 Å of space group Cmmm."]}, "run_times": {"this_property": ["r²SCAN single point with band energies, 10 runs (12 atoms, 120 k-points): from 15 s (bands at 162 k-points) to 2.2 min (bands at 1,661 k-points) on 16 vCPUs, summing to 10 min.", "BoltzTraP2, band interpolation and Boltzmann transport, 4 runs (12 atoms, 7 bands): from 4 s (72 irreducible k-points) to 13 s (1,184 irreducible k-points) on 4 vCPUs (AMD EPYC), summing to 28 s.", "BoltzTraP2, band interpolation and Boltzmann transport (12 atoms, 7 bands, 3,322 irreducible k-points): 45 s on 32 vCPUs (AMD EPYC).", "Together these used 3.2 vCPU-hours."]}}